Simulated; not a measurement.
{"formula": "In2SnSiP4", "space_group": "Fmm2", "property": "optical response and colour of a metal", "method": {"name": "r²SCAN", "program": "dft", "known_error": "In our tests on 21 metals, its reflectance near 633 nm missed the measured one by 4 percentage points in the median, but by 19 to 28 in copper, TiN and AuAl₂, and in an earlier test by 38 in VN."}, "notes": ["The spectrum is that of independent particles, without local fields or spin–orbit coupling. The free electrons' damping isn't calculated, but taken as 0.1 eV. The transitions between bands are smeared by 0.1 eV, and their lifetimes, which would smooth peaks and dips, are left out.", "A reflectance is a flat surface's at normal incidence, and the colour is that of its mirror reflection in daylight. They and ε are means over polarisations. The film is free-standing and has that mean ε, and the sunlight is AM1.5G. The sphere is far smaller than the wavelength, and a value for a range is a mean over photon energy. The dip is the lowest clear local minimum from 390 to 750 nm, and its place is only rough.", "The lowest plasmon is taken as the first energy at which ε₁ rises through zero with an ε₂ under 2, or under 5 if that zero is sharp. The strongest peak of energy loss can lie far higher. Over 8 eV ε₁ often grazes zero, so the plasmon can be many eV wide, and another zero could have counted. Its energy hasn't been tested against measurement.", "The remaining notes are on the crystal's structure and ground state.", "r²SCAN puts grey tin, the reference for Sn, about 0.1 eV per atom too far below white tin, the metal (against the real difference in Mehl et al., arXiv:2010.07168). So a metal's formation energy can be about 0.1 eV too high for each Sn atom, as our fit to measured intermetallics also finds, with a wide scatter. That changes its energy above the hull only where elemental Sn is a competing phase."], "structure": {"cell": {"a": 7.912, "b": 9.276, "c": 10.29}, "sites": [["In", "8b", 0.25, 0.25, 0], ["Sn", "4a", 0, 0, 0.2132], ["Si", "4a", 0, 0, 0.7509], ["P", "8c", 0, 0.2145, 0.6532], ["P", "8d", 0.235, 0, 0.8783]], "relaxed_in": "r²SCAN", "starting_structure": "a calculated one from the Alexandria database"}, "values": {"unscreened_plasma_energy_of_free_electrons_eV": 1.55, "least_unscreened_plasma_energy_over_polarisations_eV": 0.99, "polarisation_of_plasmon_and_onset": "along b", "lowest_plasmon_eV": 15.31, "interband_onset_eV": 0.87, "reflectance_percent": {"450 nm": 40, "550 nm": 37, "633 nm": 40, "650 nm": 41}, "permittivity_at_633_nm": {"ε1": 7.2, "ε2": 10}, "dip_in_reflectance": {"wavelength_nm": 560, "reflectance_percent": 36}, "interband_ε2": {"0.5 eV": 0.0, "0.75 eV": 0.08, "1 eV": 3.9, "1.25 eV": 15, "1.5 eV": 18, "2 eV": 9.6, "3 eV": 11, "5 eV": 14}, "colour_CIELAB": {"L*": 68, "a*": 2, "b*": -2, "C*": 3}, "sunlight_absorbed_by_an_opaque_piece_percent": 60, "daylight_through_a_10_nm_film_percent": 41, "width_of_hyperbolic_range_eV": 0.02, "absorption_of_a_small_sphere_in_water_um2_per_um3": {"400 to 700 nm": 8.4, "700 to 1350 nm": 2.5}, "mean_interband_ε2_from_800_to_2500_nm": 7.6}, "ground_state": {"method": "r²SCAN", "program": "dft", "energy_above_hull_meV_per_atom": 93, "magnetic_order": "none"}, "notes_on_the_results": {"notes": ["The free electrons' plasma energy is 1.55 eV (1.0 along a, 2.2 along b and 1.2 along c). The plasmon is given for light polarised along b, where the crystal conducts best. That polarisation's ε₁ first rises through zero at 0.41 eV, but with an ε₂ of 6.6 that is too damped to count as a plasmon. The lowest zero that is sharp, or has little loss, is the plasmon at 15.31 eV.", "Up to 8 eV, the mean ε₂ of the transitions between bands has local peaks of 18 at 1.4 eV and 17 at 3.8 eV. For light polarised along b, the ε₂ of the transitions between bands first reaches 1 at 0.87 eV. A clear window, in which it stays under 1 just above the plasmon, is looked for only where the plasmon lies under 5 eV.", "At 633 nm, by axis, ε is 12 + 5.2i along a, −1.0 + 20i along b and 11 + 6.6i along c. Depending on the polarisation, it reflects 33% along a, 54% along b and 33% along c, a contrast of 21 points.", "The absorption of a small sphere of it in water has no strong, clear peak between 0.5 and 5 eV, but rises to 38 μm² per μm³ by 5 eV. The sphere's plasmon needs ε₁ near −3.5 and a small ε₂.", "From 3.69 eV to 4.93 eV, ε₁ is negative for one polarisation and positive for another, and that is the widest of several such stretches. But to count as hyperbolic it has to be larger in size than ε₂ in both, and no such range is 0.05 eV wide. Within that stretch it comes nearest at 4.16 eV, where ε is 9.0 + 15i along a, −7.1 + 14i along b and 4.8 + 15i along c."]}, "run_times": {"this_property": ["r²SCAN single point with independent-particle optics (8 atoms, 7×7×7 k-mesh, 87 bands, k·p interpolation between the k-points): 76 s on 4 vCPUs (AMD EPYC)."]}}